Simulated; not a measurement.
{"material": "amorphous Si₀.₇Ca₀.₃O₁.₇ on 4H-SiC", "family": "amorphous insulators on GaN and silicon carbide", "design": {"channel": "4H-SiC", "host": "Si", "guest": "Ca", "share": 0.3, "nitrogen": 0}, "what": "one periodic stack of amorphous Si₀.₇Ca₀.₃O₁.₇ and 4H-SiC(0001), with two interfaces", "formula": "Ca12C120H24O80Si148", "method": "Quenched from the melt with the learned potential PET-MAD, and partly relaxed in r²SCAN with the channel's inner planes held. The barriers use this stack's line-up, HSE06 edges for the channel, and dielectric-dependent PBE0 edges for the vibrating glass. The channel is two mirrored halves, whose backs are capped with hydrogen and face each other across a gap.", "check_against_measurements": {"summary": "Barriers for holes were compared with 18 photoemission values from three groups, mostly of simple oxides on GaN. A change of insulator within one group's values was 0.63 eV off, against 1.03 eV for predicting no change, but among the metal oxides alone it was hardly better than predicting no change. Barriers for electrons failed the same check (1.6 eV off, no better than no change), and oxynitrides, the interface's own dipole and the other properties are unchecked.", "properties": {"barrier for holes": {"bar": "missed, with an error in a change of 0.63 eV, where 0.5 was allowed and predicting no change gives 1.03", "least_change_taken_as_resolved": "0.65 eV"}}, "failed": {"barrier for electrons": "an error in a change of 1.63 eV, against a bar of 0.50 and 1.60 for predicting no change"}}, "known_limit": "Against 12 measured cases on GaN and SiC, ten of this method's conduction edges were within about 0.8 eV, as often high as low. MgO's was about 3 eV too low, and that of an oxide of Al and Ti 1.5 eV too high. So a change in the barrier for electrons between insulators was no better than predicting none.", "caveats": ["By our own rule, a cell is partly crystallised if its cations' strongest Bragg peak is over half a perfect crystal's. Glassy ones have 0.15 to 0.4 of it, and some lie between.", "The hybrid's gaps of these glasses can miss those of real films by about 2 eV either way. Silica's is 9.9 eV against a measured 8.9 (Afanas'ev and Stesmans, 2000), and MgO's barriers on GaN are 2.3 eV for holes and 0.1 for electrons, against a measured 1.2 and 2.8 (Supardan and colleagues, 2019)."], "against_photoemission": "This very pair wasn't compared. In the check's SiO₂ on 4H-SiC, the insulator's conduction edge over the channel's valence edge is 0.13 eV above one group's measured value, and the barrier for holes is 0.88 eV above one group's measured value. This design may miss by another amount.", "quench_ps": 13.8, "partly_crystallised": false, "strongest_bragg_peak_of_the_cations": 0.208, "barriers_ev": {"electrons": 2.635, "holes": 2.451}, "r2scan_gap_at_one_k_point_ev": 1.813, "largest_force_left_ev_angstrom": 0.089, "structure_from_learned_potential": {"lattice_angstrom": [[9.228, 5.328, 0.0], [-9.228, 5.328, 0.0], [0.0, 0.0, 46.286]], "sites_fractional": [["Si", 0.9976, 0.5125, 0.593], ["Si", 0.1709, 0.8397, 0.5935], ["Si", 0.9972, 0.0015, 0.5907], ["Si", 0.1636, 0.3338, 0.5924], ["Si", 0.3294, 0.6689, 0.5948], ["Si", 0.3333, 0.1678, 0.5914], ["Si", 0.4975, 0.499, 0.5907], ["Si", 0.6649, 0.8357, 0.5949], ["Si", 0.5036, 0.0019, 0.5935], ["Si", 0.6604, 0.3316, 0.5908], ["Si", 0.83, 0.6687, 0.5844], ["Si", 0.8333, 0.1676, 0.5916], ["C", 0.1654, 0.6703, 0.5788], ["C", 0.3365, 0.0039, 0.5785], ["C", 0.1657, 0.1681, 0.5783], ["C", 0.3304, 0.5007, 0.5798], ["C", 0.4982, 0.8323, 0.5796], ["C", 0.498, 0.3339, 0.5768], ["C", 0.6632, 0.6684, 0.5785], ["C", 0.8308, 0.0006, 0.5781], ["C", 0.669, 0.1699, 0.5787], ["C", 0.8281, 0.4998, 0.578], ["C", 0.9991, 0.8349, 0.5788], ["C", 0.9991, 0.3402, 0.5798], ["Si", 0.1675, 0.6676, 0.5383], ["Si", 0.3344, 0.0003, 0.5381], ["Si", 0.1668, 0.1674, 0.5375], ["Si", 0.3321, 0.5, 0.5382], ["Si", 0.4993, 0.8332, 0.5387], ["Si", 0.4992, 0.3326, 0.5369], ["Si", 0.6655, 0.6673, 0.537], ["Si", 0.832, 0.0001, 0.5377], ["Si", 0.6667, 0.1665, 0.5378], ["Si", 0.8325, 0.4993, 0.5367], ["Si", 0.0007, 0.8342, 0.5371], ["Si", 0.0003, 0.3351, 0.5381], ["C", 0.1667, 0.5, 0.5242], ["C", 0.3333, 0.8333, 0.5242], ["C", 0.1667, 1.0, 0.5242], ["C", 0.3333, 0.3333, 0.5242], ["C", 0.5, 0.6667, 0.5242], ["C", 0.5, 0.1667, 0.5242], ["C", 0.6667, 0.5, 0.5242], ["C", 0.8333, 0.8333, 0.5242], ["C", 0.6667, 1.0, 0.5242], ["C", 0.8333, 0.3333, 0.5242], ["C", 0.0, 0.6667, 0.5242], ["C", 0.0, 0.1667, 0.5242], ["Si", 0.1667, 0.5, 0.4833], ["Si", 0.3333, 0.8333, 0.4833], ["Si", 0.1667, 1.0, 0.4833], ["Si", 0.3333, 0.3333, 0.4833], ["Si", 0.5, 0.6667, 0.4833], ["Si", 0.5, 0.1667, 0.4833], ["Si", 0.6667, 0.5, 0.4833], ["Si", 0.8333, 0.8333, 0.4833], ["Si", 0.6667, 1.0, 0.4833], ["Si", 0.8333, 0.3333, 0.4833], ["Si", 0.0, 0.6667, 0.4833], ["Si", 0.0, 0.1667, 0.4833], ["C", 0.1667, 0.6667, 0.4696], ["C", 0.3333, 0.0, 0.4696], ["C", 0.1667, 0.1667, 0.4696], ["C", 0.3333, 0.5, 0.4696], ["C", 0.5, 0.8333, 0.4696], ["C", 0.5, 0.3333, 0.4696], ["C", 0.6667, 0.6667, 0.4696], ["C", 0.8333, 0.0, 0.4696], ["C", 0.6667, 0.1667, 0.4696], ["C", 0.8333, 0.5, 0.4696], ["C", 0.0, 0.8333, 0.4696], ["C", 0.0, 0.3333, 0.4696], ["Si", 0.1667, 0.6667, 0.4289], ["Si", 0.3333, 0.0, 0.4289], ["Si", 0.1667, 0.1667, 0.4289], ["Si", 0.3333, 0.5, 0.4289], ["Si", 0.5, 0.8333, 0.4289], ["Si", 0.5, 0.3333, 0.4289], ["Si", 0.6667, 0.6667, 0.4289], ["Si", 0.8333, 0.0, 0.4289], ["Si", 0.6667, 0.1667, 0.4289], ["Si", 0.8333, 0.5, 0.4289], ["Si", 0.0, 0.8333, 0.4289], ["Si", 0.0, 0.3333, 0.4289], ["C", 1.0, 0.5, 0.4154], ["C", 0.1667, 0.8333, 0.4154], ["C", 0.0, 0.0, 0.4154], ["C", 0.1667, 0.3333, 0.4154], ["C", 0.3333, 0.6667, 0.4154], ["C", 0.3333, 0.1667, 0.4154], ["C", 0.5, 0.5, 0.4154], ["C", 0.6667, 0.8333, 0.4154], ["C", 0.5, 1.0, 0.4154], ["C", 0.6667, 0.3333, 0.4154], ["C", 0.8333, 0.6667, 0.4154], ["C", 0.8333, 0.1667, 0.4154], ["Si", 1.0, 0.5, 0.3745], ["Si", 0.1667, 0.8333, 0.3745], ["Si", 0.0, 0.0, 0.3745], ["Si", 0.1667, 0.3333, 0.3745], ["Si", 0.3333, 0.6667, 0.3745], ["Si", 0.3333, 0.1667, 0.3745], ["Si", 0.5, 0.5, 0.3745], ["Si", 0.6667, 0.8333, 0.3745], ["Si", 0.5, 1.0, 0.3745], ["Si", 0.6667, 0.3333, 0.3745], ["Si", 0.8333, 0.6667, 0.3745], ["Si", 0.8333, 0.1667, 0.3745], ["C", 0.1667, 0.6667, 0.3608], ["C", 0.3333, 0.0, 0.3608], ["C", 0.1667, 0.1667, 0.3608], ["C", 0.3333, 0.5, 0.3608], ["C", 0.5, 0.8333, 0.3608], ["C", 0.5, 0.3333, 0.3608], ["C", 0.6667, 0.6667, 0.3608], ["C", 0.8333, 0.0, 0.3608], ["C", 0.6667, 0.1667, 0.3608], ["C", 0.8333, 0.5, 0.3608], ["C", 0.0, 0.8333, 0.3608], ["C", 0.0, 0.3333, 0.3608], ["H", 0.1667, 0.6667, 0.3377], ["H", 0.3333, 0.0, 0.3377], ["H", 0.1667, 0.1667, 0.3377], ["H", 0.3333, 0.5, 0.3377], ["H", 0.5, 0.8333, 0.3377], ["H", 0.5, 0.3333, 0.3377], ["H", 0.6667, 0.6667, 0.3377], ["H", 0.8333, 0.0, 0.3377], ["H", 0.6667, 0.1667, 0.3377], ["H", 0.8333, 0.5, 0.3377], ["H", 0.0, 0.8333, 0.3377], ["H", 0.0, 0.3333, 0.3377], ["Si", 0.0045, 0.5063, 0.0012], ["Si", 0.1675, 0.833, 0.0018], ["Si", 0.0018, 0.9993, 0.9983], ["Si", 0.1658, 0.3298, 0.9994], ["Si", 0.3406, 0.6705, 0.9996], ["Si", 0.3381, 0.1623, 0.9994], ["Si", 0.5017, 0.5023, 0.0007], ["Si", 0.666, 0.8317, 0.9993], ["Si", 0.5027, 0.0001, 0.0004], ["Si", 0.6704, 0.3415, 0.9999], ["Si", 0.8389, 0.6706, 0.0007], ["Si", 0.8384, 0.1735, 0.9986], ["C", 0.173, 0.6688, 0.0141], ["C", 0.3358, 0.999, 0.014], ["C", 0.1712, 0.1662, 0.0124], ["C", 0.3325, 0.4989, 0.013], ["C", 0.5038, 0.8357, 0.0141], ["C", 0.5002, 0.3337, 0.0131], ["C", 0.6701, 0.6677, 0.0136], ["C", 0.8338, 0.0026, 0.0118], ["C", 0.6702, 0.1714, 0.0121], ["C", 0.8363, 0.5031, 0.0144], ["C", 0.0021, 0.8356, 0.0146], ["C", 0.0033, 0.3366, 0.0131], ["Si", 0.1681, 0.6669, 0.0547], ["Si", 0.3334, 0.9998, 0.0547], ["Si", 0.1677, 0.1665, 0.0538], ["Si", 0.3326, 0.4995, 0.0542], ["Si", 0.5007, 0.8338, 0.0545], ["Si", 0.4997, 0.3333, 0.0543], ["Si", 0.6676, 0.6671, 0.0544], ["Si", 0.8331, 0.0004, 0.0535], ["Si", 0.6677, 0.1676, 0.0539], ["Si", 0.8336, 0.5006, 0.0548], ["Si", 0.0, 0.8339, 0.0547], ["Si", 0.0006, 0.3338, 0.0543], ["C", 0.1667, 0.5, 0.0679], ["C", 0.3333, 0.8333, 0.0679], ["C", 0.1667, 1.0, 0.0679], ["C", 0.3333, 0.3333, 0.0679], ["C", 0.5, 0.6667, 0.0679], ["C", 0.5, 0.1667, 0.0679], ["C", 0.6667, 0.5, 0.0679], ["C", 0.8333, 0.8333, 0.0679], ["C", 0.6667, 1.0, 0.0679], ["C", 0.8333, 0.3333, 0.0679], ["C", 0.0, 0.6667, 0.0679], ["C", 0.0, 0.1667, 0.0679], ["Si", 0.1667, 0.5, 0.1088], ["Si", 0.3333, 0.8333, 0.1088], ["Si", 0.1667, 1.0, 0.1088], ["Si", 0.3333, 0.3333, 0.1088], ["Si", 0.5, 0.6667, 0.1088], ["Si", 0.5, 0.1667, 0.1088], ["Si", 0.6667, 0.5, 0.1088], ["Si", 0.8333, 0.8333, 0.1088], ["Si", 0.6667, 1.0, 0.1088], ["Si", 0.8333, 0.3333, 0.1088], ["Si", 0.0, 0.6667, 0.1088], ["Si", 0.0, 0.1667, 0.1088], ["C", 0.1667, 0.6667, 0.1224], ["C", 0.3333, 0.0, 0.1224], ["C", 0.1667, 0.1667, 0.1224], ["C", 0.3333, 0.5, 0.1224], ["C", 0.5, 0.8333, 0.1224], ["C", 0.5, 0.3333, 0.1224], ["C", 0.6667, 0.6667, 0.1224], ["C", 0.8333, 0.0, 0.1224], ["C", 0.6667, 0.1667, 0.1224], ["C", 0.8333, 0.5, 0.1224], ["C", 0.0, 0.8333, 0.1224], ["C", 0.0, 0.3333, 0.1224], ["Si", 0.1667, 0.6667, 0.1632], ["Si", 0.3333, 0.0, 0.1632], ["Si", 0.1667, 0.1667, 0.1632], ["Si", 0.3333, 0.5, 0.1632], ["Si", 0.5, 0.8333, 0.1632], ["Si", 0.5, 0.3333, 0.1632], ["Si", 0.6667, 0.6667, 0.1632], ["Si", 0.8333, 0.0, 0.1632], ["Si", 0.6667, 0.1667, 0.1632], ["Si", 0.8333, 0.5, 0.1632], ["Si", 0.0, 0.8333, 0.1632], ["Si", 0.0, 0.3333, 0.1632], ["C", 1.0, 0.5, 0.1767], ["C", 0.1667, 0.8333, 0.1767], ["C", 0.0, 0.0, 0.1767], ["C", 0.1667, 0.3333, 0.1767], ["C", 0.3333, 0.6667, 0.1767], ["C", 0.3333, 0.1667, 0.1767], ["C", 0.5, 0.5, 0.1767], ["C", 0.6667, 0.8333, 0.1767], ["C", 0.5, 1.0, 0.1767], ["C", 0.6667, 0.3333, 0.1767], ["C", 0.8333, 0.6667, 0.1767], ["C", 0.8333, 0.1667, 0.1767], ["Si", 1.0, 0.5, 0.2176], ["Si", 0.1667, 0.8333, 0.2176], ["Si", 0.0, 0.0, 0.2176], ["Si", 0.1667, 0.3333, 0.2176], ["Si", 0.3333, 0.6667, 0.2176], ["Si", 0.3333, 0.1667, 0.2176], ["Si", 0.5, 0.5, 0.2176], ["Si", 0.6667, 0.8333, 0.2176], ["Si", 0.5, 1.0, 0.2176], ["Si", 0.6667, 0.3333, 0.2176], ["Si", 0.8333, 0.6667, 0.2176], ["Si", 0.8333, 0.1667, 0.2176], ["C", 0.1667, 0.6667, 0.2312], ["C", 0.3333, 0.0, 0.2312], ["C", 0.1667, 0.1667, 0.2312], ["C", 0.3333, 0.5, 0.2312], ["C", 0.5, 0.8333, 0.2312], ["C", 0.5, 0.3333, 0.2312], ["C", 0.6667, 0.6667, 0.2312], ["C", 0.8333, 0.0, 0.2312], ["C", 0.6667, 0.1667, 0.2312], ["C", 0.8333, 0.5, 0.2312], ["C", 0.0, 0.8333, 0.2312], ["C", 0.0, 0.3333, 0.2312], ["H", 0.1667, 0.6667, 0.2543], ["H", 0.3333, 0.0, 0.2543], ["H", 0.1667, 0.1667, 0.2543], ["H", 0.3333, 0.5, 0.2543], ["H", 0.5, 0.8333, 0.2543], ["H", 0.5, 0.3333, 0.2543], ["H", 0.6667, 0.6667, 0.2543], ["H", 0.8333, 0.0, 0.2543], ["H", 0.6667, 0.1667, 0.2543], ["H", 0.8333, 0.5, 0.2543], ["H", 0.0, 0.8333, 0.2543], ["H", 0.0, 0.3333, 0.2543], ["O", 0.8015, 0.6716, 0.8938], ["Si", 0.9938, 0.1537, 0.64], ["Si", 0.4654, 0.6958, 0.7825], ["Si", 0.5777, 0.2995, 0.7895], ["Si", 0.9523, 0.6512, 0.7598], ["O", 0.3115, 0.6589, 0.6294], ["O", 0.0707, 0.1307, 0.7259], ["O", 0.9167, 0.1048, 0.8012], ["O", 0.2064, 0.3215, 0.8911], ["O", 0.6273, 0.9866, 0.6956], ["O", 0.1367, 0.3092, 0.6289], ["Si", 0.0816, 0.8038, 0.6996], ["O", 0.357, 0.1481, 0.9635], ["O", 0.7596, 0.4509, 0.8681], ["Si", 0.9817, 0.0211, 0.6991], ["Ca", 0.1752, 0.8725, 0.8842], ["Si", 0.2196, 0.4817, 0.904], ["O", 0.8626, 0.71, 0.7767], ["O", 0.1081, 0.6764, 0.7728], ["Si", 0.98, 0.0502, 0.8275], ["O", 0.4677, 0.6652, 0.7474], ["O", 0.6437, 0.8018, 0.9644], ["O", 0.5027, 0.4826, 0.6258], ["O", 0.1515, 0.8153, 0.9666], ["O", 0.2534, 0.8796, 0.7053], ["Ca", 0.6895, 0.1785, 0.6656], ["O", 0.6919, 0.0002, 0.7539], ["O", 0.3692, 0.6781, 0.9647], ["O", 0.6061, 0.7013, 0.918], ["O", 0.5772, 0.3674, 0.7582], ["O", 0.026, 0.6261, 0.8705], ["Si", 0.2335, 0.7972, 0.7929], ["O", 0.3213, 0.1539, 0.7187], ["Si", 0.7175, 0.3516, 0.7431], ["O", 0.2278, 0.9435, 0.7856], ["O", 0.3917, 0.5496, 0.8], ["O", 0.8221, 0.4442, 0.9182], ["O", 0.5491, 0.5684, 0.8644], ["O", 0.174, 0.8566, 0.6271], ["O", 0.9147, 0.5284, 0.8211], ["Si", 0.4934, 0.6509, 0.9472], ["O", 0.355, 0.5225, 0.9255], ["Si", 0.4972, 0.3375, 0.6393], ["Ca", 0.3193, 0.4806, 0.8438], ["Ca", 0.3333, 0.3013, 0.9319], ["O", 0.7187, 0.4411, 0.7136], ["O", 0.4264, 0.1817, 0.8039], ["O", 0.8607, 0.2045, 0.9629], ["O", 0.3691, 0.6201, 0.6927], ["Si", 0.9207, 0.5403, 0.6607], ["O", 0.8636, 0.6763, 0.9648], ["O", 0.9589, 0.143, 0.9165], ["Si", 0.0708, 0.5913, 0.8385], ["Si", 0.2569, 0.1023, 0.7951], ["O", 0.0671, 0.4145, 0.9222], ["O", 0.5261, 0.0133, 0.6276], ["O", 0.6407, 0.3309, 0.6266], ["Si", 0.6356, 0.0527, 0.7276], ["O", 0.9895, 0.1381, 0.6742], ["O", 0.1557, 0.1002, 0.8212], ["O", 0.5132, 0.3673, 0.6731], ["O", 0.3879, 0.8024, 0.7876], ["Si", 0.6516, 0.4955, 0.6903], ["Si", 0.4275, 0.5645, 0.7188], ["Ca", 0.8217, 0.8943, 0.7598], ["Si", 0.3835, 0.0505, 0.7091], ["O", 0.5537, 0.1953, 0.9234], ["O", 0.994, 0.1474, 0.8569], ["O", 0.7836, 0.5717, 0.6655], ["O", 0.3138, 0.3941, 0.7264], ["O", 0.6701, 0.3676, 0.9652], ["O", 0.6849, 0.2412, 0.7779], ["O", 0.8534, 0.1637, 0.6277], ["Si", 0.8832, 0.5704, 0.8924], ["O", 0.9744, 0.5427, 0.6268], ["O", 0.0013, 0.0197, 0.6258], ["O", 0.187, 0.7577, 0.8273], ["O", 0.4576, 0.0963, 0.6785], ["O", 0.4771, 0.0382, 0.7354], ["O", 0.2386, 0.1953, 0.7695], ["Si", 0.4254, 0.0614, 0.942], ["O", 0.059, 0.9328, 0.6866], ["O", 0.2559, 0.5914, 0.8789], ["O", 0.3198, 0.9558, 0.919], ["O", 0.1439, 0.306, 0.9632], ["Ca", 0.6351, 0.8026, 0.6765], ["O", 0.0612, 0.6805, 0.6758], ["Si", 0.0014, 0.2673, 0.9417], ["O", 0.9994, 0.9955, 0.9642], ["Ca", 0.6626, 0.0308, 0.801], ["O", 0.9866, 0.73, 0.7278], ["O", 0.0062, 0.5316, 0.9661], ["O", 0.5871, 0.592, 0.7046], ["Ca", 0.3407, 0.8722, 0.6563], ["O", 0.6473, 0.4166, 0.8159], ["Ca", 0.7165, 0.6714, 0.8201], ["Si", 0.2415, 0.2245, 0.7353], ["O", 0.4974, 0.0018, 0.9652], ["O", 0.6305, 0.7977, 0.7938], ["O", 0.736, 0.2304, 0.724], ["Ca", 0.8641, 0.8722, 0.9286], ["O", 0.6754, 0.8271, 0.6289], ["O", 0.0152, 0.6982, 0.9181], ["O", 0.914, 0.3971, 0.6722], ["O", 0.1131, 0.4739, 0.8292], ["Ca", 0.1776, 0.4983, 0.6645], ["Si", 0.0628, 0.1541, 0.8882], ["Si", 0.6605, 0.3636, 0.9303], ["O", 0.7571, 0.2453, 0.8313], ["Ca", 0.9465, 0.3401, 0.7952], ["O", 0.8257, 0.9034, 0.7092], ["Si", 0.011, 0.6756, 0.9523], ["Si", 0.6221, 0.5907, 0.8949], ["O", 0.101, 0.0315, 0.8951], ["Si", 0.765, 0.396, 0.8363], ["O", 0.4986, 0.5141, 0.9653], ["O", 0.8907, 0.8827, 0.8341], ["O", 0.3527, 0.1967, 0.6268], ["O", 0.8769, 0.4743, 0.7564], ["O", 0.5736, 0.4397, 0.9149]]}, "structure_after_r2scan": {"lattice_angstrom": [[9.228, 5.328, 0.0], [-9.228, 5.328, 0.0], [0.0, 0.0, 46.286]], "sites_fractional": [["Si", 0.9961, 0.5073, 0.5929], ["Si", 0.1687, 0.8361, 0.5934], ["Si", 0.9966, 0.9984, 0.5903], ["Si", 0.162, 0.3296, 0.5927], ["Si", 0.3287, 0.6659, 0.5951], ["Si", 0.3321, 0.1652, 0.5913], ["Si", 0.4974, 0.4972, 0.591], ["Si", 0.6646, 0.8328, 0.5945], ["Si", 0.5026, 0.9998, 0.5938], ["Si", 0.6602, 0.3295, 0.591], ["Si", 0.8301, 0.6667, 0.5847], ["Si", 0.8326, 0.1639, 0.5921], ["C", 0.1644, 0.6669, 0.5791], ["C", 0.3352, 0.0013, 0.5787], ["C", 0.1651, 0.1658, 0.5782], ["C", 0.3296, 0.498, 0.5802], ["C", 0.4973, 0.8303, 0.5797], ["C", 0.4975, 0.3321, 0.5769], ["C", 0.6629, 0.6657, 0.5784], ["C", 0.8302, 0.9982, 0.5779], ["C", 0.6687, 0.1676, 0.579], ["C", 0.8278, 0.4978, 0.578], ["C", 0.9986, 0.8327, 0.5783], ["C", 0.9981, 0.3367, 0.58], ["Si", 0.1673, 0.6669, 0.5384], ["Si", 0.3343, 0.9999, 0.5382], ["Si", 0.1668, 0.1671, 0.5376], ["Si", 0.3319, 0.4994, 0.5384], ["Si", 0.4991, 0.8328, 0.5389], ["Si", 0.4992, 0.3324, 0.537], ["Si", 0.6655, 0.6668, 0.537], ["Si", 0.8318, 0.9997, 0.5377], ["Si", 0.6667, 0.1661, 0.538], ["Si", 0.8324, 0.499, 0.5368], ["Si", 0.0004, 0.8336, 0.5369], ["Si", 0.0002, 0.3345, 0.5383], ["C", 0.1667, 0.5, 0.5242], ["C", 0.3333, 0.8333, 0.5242], ["C", 0.1667, 1.0, 0.5242], ["C", 0.3333, 0.3333, 0.5242], ["C", 0.5, 0.6667, 0.5242], ["C", 0.5, 0.1667, 0.5242], ["C", 0.6667, 0.5, 0.5242], ["C", 0.8333, 0.8333, 0.5242], ["C", 0.6667, 1.0, 0.5242], ["C", 0.8333, 0.3333, 0.5242], ["C", 0.0, 0.6667, 0.5242], ["C", 0.0, 0.1667, 0.5242], ["Si", 0.1667, 0.5, 0.4833], ["Si", 0.3333, 0.8333, 0.4833], ["Si", 0.1667, 1.0, 0.4833], ["Si", 0.3333, 0.3333, 0.4833], ["Si", 0.5, 0.6667, 0.4833], ["Si", 0.5, 0.1667, 0.4833], ["Si", 0.6667, 0.5, 0.4833], ["Si", 0.8333, 0.8333, 0.4833], ["Si", 0.6667, 1.0, 0.4833], ["Si", 0.8333, 0.3333, 0.4833], ["Si", 0.0, 0.6667, 0.4833], ["Si", 0.0, 0.1667, 0.4833], ["C", 0.1667, 0.6667, 0.4696], ["C", 0.3333, 0.0, 0.4696], ["C", 0.1667, 0.1667, 0.4696], ["C", 0.3333, 0.5, 0.4696], ["C", 0.5, 0.8333, 0.4696], ["C", 0.5, 0.3333, 0.4696], ["C", 0.6667, 0.6667, 0.4696], ["C", 0.8333, 0.0, 0.4696], ["C", 0.6667, 0.1667, 0.4696], ["C", 0.8333, 0.5, 0.4696], ["C", 0.0, 0.8333, 0.4696], ["C", 0.0, 0.3333, 0.4696], ["Si", 0.1667, 0.6667, 0.4289], ["Si", 0.3333, 0.0, 0.4289], ["Si", 0.1667, 0.1667, 0.4289], ["Si", 0.3333, 0.5, 0.4289], ["Si", 0.5, 0.8333, 0.4289], ["Si", 0.5, 0.3333, 0.4289], ["Si", 0.6667, 0.6667, 0.4289], ["Si", 0.8333, 0.0, 0.4289], ["Si", 0.6667, 0.1667, 0.4289], ["Si", 0.8333, 0.5, 0.4289], ["Si", 0.0, 0.8333, 0.4289], ["Si", 0.0, 0.3333, 0.4289], ["C", 1.0, 0.5, 0.4154], ["C", 0.1667, 0.8333, 0.4154], ["C", 0.0, 0.0, 0.4154], ["C", 0.1667, 0.3333, 0.4154], ["C", 0.3333, 0.6667, 0.4154], ["C", 0.3333, 0.1667, 0.4154], ["C", 0.5, 0.5, 0.4154], ["C", 0.6667, 0.8333, 0.4154], ["C", 0.5, 1.0, 0.4154], ["C", 0.6667, 0.3333, 0.4154], ["C", 0.8333, 0.6667, 0.4154], ["C", 0.8333, 0.1667, 0.4154], ["Si", 1.0, 0.5, 0.3745], ["Si", 0.1667, 0.8333, 0.3745], ["Si", 0.0, 0.0, 0.3745], ["Si", 0.1667, 0.3333, 0.3745], ["Si", 0.3333, 0.6667, 0.3745], ["Si", 0.3333, 0.1667, 0.3745], ["Si", 0.5, 0.5, 0.3745], ["Si", 0.6667, 0.8333, 0.3745], ["Si", 0.5, 1.0, 0.3745], ["Si", 0.6667, 0.3333, 0.3745], ["Si", 0.8333, 0.6667, 0.3745], ["Si", 0.8333, 0.1667, 0.3745], ["C", 0.1667, 0.6667, 0.3608], ["C", 0.3333, 0.0, 0.3608], ["C", 0.1667, 0.1667, 0.3608], ["C", 0.3333, 0.5, 0.3608], ["C", 0.5, 0.8333, 0.3608], ["C", 0.5, 0.3333, 0.3608], ["C", 0.6667, 0.6667, 0.3608], ["C", 0.8333, 0.0, 0.3608], ["C", 0.6667, 0.1667, 0.3608], ["C", 0.8333, 0.5, 0.3608], ["C", 0.0, 0.8333, 0.3608], ["C", 0.0, 0.3333, 0.3608], ["H", 0.1667, 0.6667, 0.3377], ["H", 0.3333, 0.0, 0.3377], ["H", 0.1667, 0.1667, 0.3377], ["H", 0.3333, 0.5, 0.3377], ["H", 0.5, 0.8333, 0.3377], ["H", 0.5, 0.3333, 0.3377], ["H", 0.6667, 0.6667, 0.3377], ["H", 0.8333, 0.0, 0.3377], ["H", 0.6667, 0.1667, 0.3377], ["H", 0.8333, 0.5, 0.3377], ["H", 0.0, 0.8333, 0.3377], ["H", 0.0, 0.3333, 0.3377], ["Si", 0.0029, 0.5045, 0.0012], ["Si", 0.166, 0.8313, 0.0019], ["Si", 0.0001, 0.9973, 0.9987], ["Si", 0.1656, 0.3285, 0.9996], ["Si", 0.3388, 0.6686, 0.9999], ["Si", 0.3365, 0.16, 0.9992], ["Si", 0.5007, 0.5002, 0.0009], ["Si", 0.6641, 0.8296, 0.9996], ["Si", 0.5026, 0.9994, 0.0007], ["Si", 0.6691, 0.339, 0.9997], ["Si", 0.8372, 0.6687, 0.001], ["Si", 0.8377, 0.1713, 0.9986], ["C", 0.1717, 0.6671, 0.0142], ["C", 0.3348, 0.9972, 0.014], ["C", 0.1702, 0.1646, 0.0124], ["C", 0.3319, 0.4974, 0.0133], ["C", 0.5025, 0.8344, 0.0142], ["C", 0.4993, 0.3317, 0.0129], ["C", 0.669, 0.6661, 0.0138], ["C", 0.8325, 0.0009, 0.012], ["C", 0.6702, 0.1703, 0.0122], ["C", 0.8346, 0.5009, 0.0143], ["C", 0.0011, 0.834, 0.0148], ["C", 0.0026, 0.3354, 0.013], ["Si", 0.168, 0.6666, 0.0546], ["Si", 0.3331, 0.9994, 0.0546], ["Si", 0.1677, 0.1661, 0.0537], ["Si", 0.3323, 0.4991, 0.0542], ["Si", 0.5004, 0.8336, 0.0545], ["Si", 0.4994, 0.3328, 0.0541], ["Si", 0.6675, 0.6668, 0.0544], ["Si", 0.8326, 1.0, 0.0535], ["Si", 0.6679, 0.1675, 0.0538], ["Si", 0.8333, 0.5001, 0.0547], ["Si", 0.9998, 0.8336, 0.0547], ["Si", 0.0005, 0.3337, 0.0542], ["C", 0.1667, 0.5, 0.0679], ["C", 0.3333, 0.8333, 0.0679], ["C", 0.1667, 1.0, 0.0679], ["C", 0.3333, 0.3333, 0.0679], ["C", 0.5, 0.6667, 0.0679], ["C", 0.5, 0.1667, 0.0679], ["C", 0.6667, 0.5, 0.0679], ["C", 0.8333, 0.8333, 0.0679], ["C", 0.6667, 1.0, 0.0679], ["C", 0.8333, 0.3333, 0.0679], ["C", 0.0, 0.6667, 0.0679], ["C", 0.0, 0.1667, 0.0679], ["Si", 0.1667, 0.5, 0.1088], ["Si", 0.3333, 0.8333, 0.1088], ["Si", 0.1667, 1.0, 0.1088], ["Si", 0.3333, 0.3333, 0.1088], ["Si", 0.5, 0.6667, 0.1088], ["Si", 0.5, 0.1667, 0.1088], ["Si", 0.6667, 0.5, 0.1088], ["Si", 0.8333, 0.8333, 0.1088], ["Si", 0.6667, 1.0, 0.1088], ["Si", 0.8333, 0.3333, 0.1088], ["Si", 0.0, 0.6667, 0.1088], ["Si", 0.0, 0.1667, 0.1088], ["C", 0.1667, 0.6667, 0.1224], ["C", 0.3333, 0.0, 0.1224], ["C", 0.1667, 0.1667, 0.1224], ["C", 0.3333, 0.5, 0.1224], ["C", 0.5, 0.8333, 0.1224], ["C", 0.5, 0.3333, 0.1224], ["C", 0.6667, 0.6667, 0.1224], ["C", 0.8333, 0.0, 0.1224], ["C", 0.6667, 0.1667, 0.1224], ["C", 0.8333, 0.5, 0.1224], ["C", 0.0, 0.8333, 0.1224], ["C", 0.0, 0.3333, 0.1224], ["Si", 0.1667, 0.6667, 0.1632], ["Si", 0.3333, 0.0, 0.1632], ["Si", 0.1667, 0.1667, 0.1632], ["Si", 0.3333, 0.5, 0.1632], ["Si", 0.5, 0.8333, 0.1632], ["Si", 0.5, 0.3333, 0.1632], ["Si", 0.6667, 0.6667, 0.1632], ["Si", 0.8333, 0.0, 0.1632], ["Si", 0.6667, 0.1667, 0.1632], ["Si", 0.8333, 0.5, 0.1632], ["Si", 0.0, 0.8333, 0.1632], ["Si", 0.0, 0.3333, 0.1632], ["C", 1.0, 0.5, 0.1767], ["C", 0.1667, 0.8333, 0.1767], ["C", 0.0, 0.0, 0.1767], ["C", 0.1667, 0.3333, 0.1767], ["C", 0.3333, 0.6667, 0.1767], ["C", 0.3333, 0.1667, 0.1767], ["C", 0.5, 0.5, 0.1767], ["C", 0.6667, 0.8333, 0.1767], ["C", 0.5, 1.0, 0.1767], ["C", 0.6667, 0.3333, 0.1767], ["C", 0.8333, 0.6667, 0.1767], ["C", 0.8333, 0.1667, 0.1767], ["Si", 1.0, 0.5, 0.2176], ["Si", 0.1667, 0.8333, 0.2176], ["Si", 0.0, 0.0, 0.2176], ["Si", 0.1667, 0.3333, 0.2176], ["Si", 0.3333, 0.6667, 0.2176], ["Si", 0.3333, 0.1667, 0.2176], ["Si", 0.5, 0.5, 0.2176], ["Si", 0.6667, 0.8333, 0.2176], ["Si", 0.5, 1.0, 0.2176], ["Si", 0.6667, 0.3333, 0.2176], ["Si", 0.8333, 0.6667, 0.2176], ["Si", 0.8333, 0.1667, 0.2176], ["C", 0.1667, 0.6667, 0.2312], ["C", 0.3333, 0.0, 0.2312], ["C", 0.1667, 0.1667, 0.2312], ["C", 0.3333, 0.5, 0.2312], ["C", 0.5, 0.8333, 0.2312], ["C", 0.5, 0.3333, 0.2312], ["C", 0.6667, 0.6667, 0.2312], ["C", 0.8333, 0.0, 0.2312], ["C", 0.6667, 0.1667, 0.2312], ["C", 0.8333, 0.5, 0.2312], ["C", 0.0, 0.8333, 0.2312], ["C", 0.0, 0.3333, 0.2312], ["H", 0.1667, 0.6667, 0.2543], ["H", 0.3333, 0.0, 0.2543], ["H", 0.1667, 0.1667, 0.2543], ["H", 0.3333, 0.5, 0.2543], ["H", 0.5, 0.8333, 0.2543], ["H", 0.5, 0.3333, 0.2543], ["H", 0.6667, 0.6667, 0.2543], ["H", 0.8333, 0.0, 0.2543], ["H", 0.6667, 0.1667, 0.2543], ["H", 0.8333, 0.5, 0.2543], ["H", 0.0, 0.8333, 0.2543], ["H", 0.0, 0.3333, 0.2543], ["O", 0.796, 0.6681, 0.8949], ["Si", 0.9913, 0.1433, 0.6405], ["Si", 0.4375, 0.6543, 0.7828], ["Si", 0.5759, 0.2612, 0.7901], ["Si", 0.9426, 0.6133, 0.7589], ["O", 0.3126, 0.655, 0.6299], ["O", 0.0663, 0.1013, 0.7254], ["O", 0.9121, 0.0744, 0.8056], ["O", 0.2035, 0.3347, 0.8884], ["O", 0.6168, 0.9485, 0.695], ["O", 0.1337, 0.3007, 0.6293], ["Si", 0.0808, 0.7791, 0.7004], ["O", 0.3526, 0.1412, 0.9633], ["O", 0.7566, 0.4507, 0.8671], ["Si", 0.9787, 0.9949, 0.6984], ["Ca", 0.1793, 0.8737, 0.886], ["Si", 0.2165, 0.4857, 0.9049], ["O", 0.8459, 0.6638, 0.7759], ["O", 0.1, 0.6455, 0.7715], ["Si", 0.9795, 0.0162, 0.83], ["O", 0.465, 0.6279, 0.7481], ["O", 0.6404, 0.7981, 0.9646], ["O", 0.5033, 0.481, 0.6263], ["O", 0.1477, 0.8129, 0.9668], ["O", 0.2512, 0.8487, 0.7076], ["Ca", 0.6874, 0.1576, 0.6685], ["O", 0.6811, 0.9396, 0.753], ["O", 0.3655, 0.6742, 0.965], ["O", 0.5968, 0.6953, 0.918], ["O", 0.5779, 0.3264, 0.7584], ["O", 0.02, 0.6298, 0.87], ["Si", 0.2258, 0.7694, 0.7912], ["O", 0.316, 0.114, 0.7242], ["Si", 0.7146, 0.3031, 0.7436], ["O", 0.2166, 0.9134, 0.7839], ["O", 0.3262, 0.5091, 0.7981], ["O", 0.8165, 0.4381, 0.9173], ["O", 0.5476, 0.5639, 0.8644], ["O", 0.1679, 0.8489, 0.627], ["O", 0.91, 0.509, 0.821], ["Si", 0.4855, 0.6427, 0.9475], ["O", 0.3485, 0.5125, 0.9263], ["Si", 0.4958, 0.3335, 0.639], ["Ca", 0.3239, 0.4989, 0.8459], ["Ca", 0.3261, 0.2848, 0.929], ["O", 0.6907, 0.3626, 0.7111], ["O", 0.4207, 0.1453, 0.8035], ["O", 0.8605, 0.1986, 0.9627], ["O", 0.3803, 0.5806, 0.6923], ["Si", 0.9218, 0.5188, 0.6614], ["O", 0.8605, 0.6746, 0.9649], ["O", 0.972, 0.1403, 0.9169], ["Si", 0.0623, 0.5768, 0.84], ["Si", 0.2498, 0.0709, 0.7957], ["O", 0.0627, 0.4101, 0.9227], ["O", 0.5222, 0.0104, 0.6279], ["O", 0.6397, 0.3282, 0.6268], ["Si", 0.6346, 0.0088, 0.7278], ["O", 0.9875, 0.1172, 0.6744], ["O", 0.1528, 0.0622, 0.8231], ["O", 0.5047, 0.3548, 0.6731], ["O", 0.3814, 0.7782, 0.785], ["Si", 0.6478, 0.4573, 0.6924], ["Si", 0.427, 0.5242, 0.7199], ["Ca", 0.7401, 0.7684, 0.7501], ["Si", 0.3825, 0.0193, 0.7121], ["O", 0.5449, 0.1911, 0.9229], ["O", 0.9929, 0.113, 0.8592], ["O", 0.7841, 0.5451, 0.6693], ["O", 0.3114, 0.3575, 0.7277], ["O", 0.6684, 0.3619, 0.9649], ["O", 0.6871, 0.2046, 0.7792], ["O", 0.852, 0.1551, 0.6281], ["Si", 0.8786, 0.5686, 0.8924], ["O", 0.969, 0.5272, 0.6271], ["O", 0.0001, 0.0121, 0.6254], ["O", 0.186, 0.7307, 0.8255], ["O", 0.4548, 0.0757, 0.6816], ["O", 0.4823, 0.0057, 0.7368], ["O", 0.2252, 0.1676, 0.7718], ["Si", 0.4236, 0.0549, 0.9423], ["O", 0.0642, 0.9112, 0.6872], ["O", 0.2602, 0.6093, 0.8823], ["O", 0.3239, 0.9376, 0.9204], ["O", 0.1444, 0.3037, 0.9636], ["Ca", 0.6237, 0.7656, 0.6741], ["O", 0.0646, 0.6603, 0.6757], ["Si", 0.0033, 0.263, 0.942], ["O", 0.9941, 0.9914, 0.9646], ["Ca", 0.6687, 0.9854, 0.7995], ["O", 0.9742, 0.6976, 0.727], ["O", 0.0027, 0.53, 0.9662], ["O", 0.5973, 0.5578, 0.7107], ["Ca", 0.3361, 0.8666, 0.6555], ["O", 0.6399, 0.3831, 0.8158], ["Ca", 0.7264, 0.643, 0.822], ["Si", 0.2319, 0.1883, 0.7373], ["O", 0.5021, 0.0037, 0.9656], ["O", 0.6, 0.7357, 0.7965], ["O", 0.7473, 0.1849, 0.7265], ["Ca", 0.8403, 0.8628, 0.9322], ["O", 0.6743, 0.8214, 0.6283], ["O", 0.0111, 0.6935, 0.9182], ["O", 0.9198, 0.3772, 0.6723], ["O", 0.0952, 0.4478, 0.8377], ["Ca", 0.183, 0.4878, 0.6648], ["Si", 0.0799, 0.1593, 0.8888], ["Si", 0.656, 0.3588, 0.9301], ["O", 0.7578, 0.2272, 0.8345], ["Ca", 0.9535, 0.3058, 0.8021], ["O", 0.82, 0.8695, 0.7051], ["Si", 0.0079, 0.6738, 0.9524], ["Si", 0.6171, 0.5864, 0.8954], ["O", 0.1642, 0.0773, 0.8979], ["Si", 0.7618, 0.3765, 0.8372], ["O", 0.4979, 0.5118, 0.9656], ["O", 0.893, 0.8495, 0.8376], ["O", 0.3512, 0.1933, 0.6267], ["O", 0.8718, 0.4398, 0.7538], ["O", 0.5693, 0.436, 0.915]]}, "definitions": "The barrier for holes is the channel's valence edge less the insulator's, and that for electrons is the insulator's conduction edge less the channel's. By our own rule, the glass's valence edge passes over one filled level for every 20 anions, which in oxides usually puts it 0.2 to 0.7 eV under the highest, and with nitrogen can put it further. Its conduction edge passes over up to as many empty levels that are spread over fewer than ten atoms.", "run_times": ["r²SCAN and HSE06 on the channel's crystal (8 atoms): 8 s on 16 vCPUs (Intel Xeon).", "melt, quench and vibrations of the glass with PET-MAD, 6 runs (116 atoms): 2,373 to 3,043 s each on 4 vCPUs (AMD EPYC).", "r²SCAN relaxation of the glass in the DFT code, 6 runs (116 atoms): 282 to 1,093 s each on 16 vCPUs (AMD EPYC, Intel Xeon).", "levels of the glass in the DFT code, once with HSE06 and twice with dielectric-dependent PBE0, 6 runs (116 atoms): 269 to 482 s each on 16 vCPUs (AMD EPYC, Intel Xeon).", "melt and quench of the insulator on the channel with PET-MAD, 10 runs (288 atoms): 1,210 to 2,579 s each on 16 vCPUs (AMD EPYC).", "r²SCAN relaxation of the stack in the DFT code, 10 runs (384 atoms): 180 to 363 s each on 16 vCPUs (AMD EPYC, Intel Xeon)."]}